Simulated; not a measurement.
{"formula": "FeSe2O5", "space_group": "Pbcn", "property": "refractive index and optical absorption", "method": {"name": "r²SCAN+U by independent particles, moved to HSE06's gap, without excitons, local fields, phonons or spin–orbit coupling", "program": "dft", "known_error": "We have no test on magnets, and in our tests on 54 other crystals with direct gaps over 1.2 eV, it missed the refractive index measured below the gap by 3% on average."}, "notes": ["In a magnet one shift for all transitions is crude, and those within an ion's own shell, which colour many such crystals, are missing.", "The onsets share the error of HSE06's gap. In our tests on 44 magnetic insulators of 3d metals, HSE06 missed the measured gap, mostly an edge of absorption, by 0.7 eV on average, and was usually too wide.", "The remaining notes are on the crystal's structure and ground state.", "In our tests on oxides, the gap in r²SCAN with a U missed measured ones by 0.5 eV on average, and was about as often too wide as too narrow.", "r²SCAN+U can choose the wrong magnetic order, or give one to a crystal that really has none."], "structure": {"cell": {"a": 6.804, "b": 10.526, "c": 6.21}, "sites": [["Fe", "4c", 0, 0.0584, 0.25], ["Se", "8d", 0.1321, 0.3452, 0.0354], ["O", "4c", 0, 0.4301, 0.25], ["O", "8d", 0.1558, 0.0709, 0.5523], ["O", "8d", 0.1919, 0.2099, 0.1589]], "relaxed_in": "r²SCAN+U (U = 2.5 eV on Fe)", "starting_structure": "a calculated one from the Alexandria database"}, "values": {"refractive_index_at_long_wavelengths": 2.0, "electronic_permittivity": 4.01, "refractive_index_at_589_nm": 2.07, "refractive_index_at_589_nm_by_polarisation": {"along a": 2.08, "along b": 2.12, "along c": 2.0}, "birefringence_at_long_wavelengths": 0.106, "birefringence_at_589_nm": 0.117, "abbe_number": 19, "onset_of_direct_absorption_at_1_per_μm_eV": 2.98, "onset_above_band_gap_eV": 0.15, "onset_of_direct_absorption_at_10_per_μm_eV": 4.67, "direct_absorption_at_589_nm_per_μm": 0, "efficiency_of_an_ideal_solar_cell_0.5_μm_thick_by_direct_absorption_percent": 3.9}, "ground_state": {"method": "r²SCAN+U", "program": "dft", "energy_above_hull_meV_per_atom": 32, "magnetic_order": "antiferromagnetic"}, "notes_on_the_results": {"notes": ["Every transition is moved up by 0.51 eV, which makes the least direct gap 2.88 eV, as in HSE06. The band gap in HSE06 is 2.83 eV, and without phonons nothing is absorbed between the two.", "The transition across r²SCAN+U's least direct gap, at Γ, is weak: its Kane energy 2|p|²/m is 0.01 eV, as a mean over polarisations (0.00 along a, 0.03 along b and 0.00 along c). That is summed over the 2 transitions within about 0.03 eV of the lowest. The first transition at that point whose mean Kane energy is 1 eV or more lies 2.31 eV higher.", "Some polarisation reaches 1 per μm at 2.95 eV, and at 3.06 eV all of them do, a spread of 0.11 eV. By axis, it is first reached at 2.99 eV along a, 2.95 eV along b and 3.06 eV along c.", "Up to 10 eV, the mean ε₂, smoothed by 0.1 eV, has peaks of 0.35 at 3.2 eV, 4.2 at 5.6 eV and 4.4 at 6.4 eV.", "Sunlight (AM1.5G) offers 2.9 mA/cm² above the band gap of 2.83 eV, of which a film 500 nm thick on a mirror, with no reflection at its front, absorbs 1.7. With only the radiative loss of a perfect absorber with that gap, a film's efficiency would be 3.9%."]}, "run_times": {"this_property": ["HSE06 single point with band energies (32 atoms, 18 k-points, bands at 7 k-points, spin-polarised): 2.1 min on 16 vCPUs (AMD EPYC).", "r²SCAN+U single point with independent-particle optics (32 atoms, 90 k-points, 45-point k-mesh for the optics, 272 bands, k·p interpolation between the k-points, spin-polarised): 1.8 min on 16 vCPUs (AMD EPYC).", "r²SCAN+U single point with independent-particle optics (32 atoms, 90 k-points, 1 k-point for the optics, 66 empty bands, spin-polarised): 74 s on 16 vCPUs (AMD EPYC).", "Together these used 82 vCPU-minutes."]}}